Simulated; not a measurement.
{"subject": "Segregation of Al in place of Ti to the coincidence interface of C54 TiSi2(001) with Ta-terminated WC-type TaN(0001)", "series": ["Guests in place of Ti at the coincidence interface of C54 TiSi2(001) with Ta-terminated WC-type TaN(0001), in which the guest changes", "Al in place of Ti at the interfaces of TiSi2 (C54), in which the other material or the faces that meet changes"], "method": "Plane-wave PAW r²SCAN, at a cutoff of 510 eV, with no spin–orbit coupling, zero-point energy or entropy. The periodic cell has 259 sites and one guest for every 1.38 nm² of the interface, 12.6 Å from its images. Its size is fixed, and its second interface, whose atoms are held, is 13.0 Å away across the TiSi2. The learned potential PET-MAD proposed forms at the interface from 75 starts. r²SCAN relaxed 10 of those forms, mostly the likeliest to be lowest. The perfect crystal, in a cell of 96 sites, was searched likewise. Throughout, the perfect crystal included, the guest replaces one Ti atom. It may prefer another sort of site, which isn't compared here. A guest beside a vacancy wasn't tried, and a large one may lie lower there. Nor was it tried on the sites of the TaN or inside that, where it may lie lower. Relaxations ran to 0.015 eV/Å, looser than the program's default, on 4 k-points with a Gaussian smearing of 0.25 eV. Each energy is a single point on 19 k-points, at a smearing of 0.15 eV, with a search for lower electronic states, extrapolated to no smearing. In those the program solves a few k-points and interpolates to the rest, which isn't its default, and the search's trials take a coarser mesh. The other cells' meshes are about as dense. The other methods are such single points on r²SCAN's lowest structures, scaled to their own volume of TiSi2: PBEsol (480 eV, lengths × 0.996) and RPBE (480 eV, lengths × 1.0114). Neighbours are an element's atoms up to 1.25 times as far as its nearest. A Bader charge is left out where the program warned that the basins are ill-defined. A segregation energy is a form's energy less that of the guest's lowest form in the perfect crystal, so a negative one means that the interface binds it. Whether the guest would dissolve or precipitate isn't tested.", "known_errors": "In our tests on 6 cases at interfaces, twice the area moved the lowest segregation energy by 0.04 eV on average (8% of the mean size, and at most 0.11 eV), and the change in the work of separation by 0.07 eV on average (8% of the mean size, and at most 0.18 eV). Harder searches on other potentials found a form over 0.05 eV lower, in the bulk or at the interface, in none of 20 random cases, and on the faces in 4 of 20. None of those tests had a compound wire or SiO2. ", "lab_check": "Too few measurements could be compared to pass or fail our segregation energies at interfaces. Against the only one, a loosely measured enthalpy at Al's interface with Al₂O₃, r²SCAN bound the guest too weakly, by 57% of the measured size.", "clean_interface": {"method": "r²SCAN", "surface_cells_of_wire_and_partner": [7, 19], "angle_between_their_shortest_lattice_vectors_deg": 4.2, "wire_strain_percent": 0, "partner_principal_strains_percent": [-1.2, -1.8], "wire_thickness_A": 13.0, "partner_thickness_A": 11.1, "wire_atoms_in_a_full_layer": 21, "wire_atoms_added_at_the_interface": 0, "wires_outer_layers": [{"atoms": 21, "spacing_from_the_partners_first_layer_A": 2.35}], "pairs_across_the_interface": {"Si-N": {"shortest_A": 3.7}, "Si-Ta": {"shortest_A": 2.55, "within_3.37_A": {"pairs_per_nm2": 26.2, "mean_A": 2.8}}, "Ti-N": {"shortest_A": 3.95}, "Ti-Ta": {"shortest_A": 2.62, "within_3.96_A": {"pairs_per_nm2": 21.8, "mean_A": 3.23}}}, "work_of_separation_J_m2": 4.22, "work_of_parting_one_layer_within_the_wire_J_m2": 2.88, "found_by": "learned potentials' searches over translations and the number of the wire's formula units, with the lowest forms relaxed in r²SCAN. The orientation and termination were chosen, and the interface was kept sharp."}, "doubts": ["Some of these results are doubtful; see the notes after them."], "in_the_perfect_crystal": [{"form": "in place of Ti", "r²SCAN": {"site_without_the_guest": {"neighbours": "10 Si at a mean 2.67 Å and 4 Ti at a mean 3.19 Å", "Voronoi_volume_A3": 14.0}, "guest_to_neighbours_A": {"Si": [2.6, 2.6, 2.6, 2.6, 2.83, 2.83, 2.83, 2.83, 2.88, 2.89], "Ti": [3.18, 3.18, 3.18, 3.19]}, "guest_Voronoi_volume_A3": 15.1, "largest_move_of_the_host_A": 0.11, "guest_Bader_charge_e": 1.82}}], "at_the_interface": [{"form": "in place of Ti, 1.2 Å from the plane (the roomiest site)", "such_places_per_nm2": 0.73, "r²SCAN": {"site_without_the_guest": {"neighbours": "8 Si at a mean 2.73 Å, 1 Ta at a mean 2.64 Å and 2 Ti at a mean 3.13 Å", "Voronoi_volume_A3": 15.4}, "guest_to_neighbours_A": {"Si": [2.49, 2.51, 2.67, 2.86, 2.87, 2.96], "Ta": [2.68], "Ti": [2.82, 3.3]}, "guest_Voronoi_volume_A3": 16.5, "largest_move_of_the_host_A": 0.44, "guest_Bader_charge_e": 1.23, "segregation_energy_eV": -1.93}}, {"form": "in place of Ti, 1.2 Å from the plane", "such_places_per_nm2": 0.73, "r²SCAN": {"site_without_the_guest": {"neighbours": "8 Si at a mean 2.73 Å, 2 Ta at a mean 2.94 Å and 2 Ti at a mean 3.15 Å", "Voronoi_volume_A3": 15.4}, "guest_to_neighbours_A": {"Si": [2.5, 2.52, 2.64, 2.82, 2.86, 2.98], "Ta": [2.67, 3.27], "Ti": [2.81, 3.39]}, "guest_Voronoi_volume_A3": 16.6, "largest_move_of_the_host_A": 0.48, "guest_Bader_charge_e": 1.28, "segregation_energy_eV": -1.87}}, {"form": "in place of Ti, 1.3 Å from the plane", "such_places_per_nm2": 0.73, "r²SCAN": {"site_without_the_guest": {"neighbours": "8 Si at a mean 2.72 Å, 2 Ta at a mean 2.88 Å and 2 Ti at a mean 3.12 Å", "Voronoi_volume_A3": 15.1}, "guest_to_neighbours_A": {"Si": [2.53, 2.61, 2.65, 2.71, 2.74, 2.97, 3.07], "Ta": [2.71, 3.06], "Ti": [2.95, 3.22]}, "guest_Voronoi_volume_A3": 16.2, "largest_move_of_the_host_A": 0.32, "guest_Bader_charge_e": 1.35, "segregation_energy_eV": -1.77}}, {"form": "in place of Ti, 1.3 Å from the plane", "such_places_per_nm2": 0.73, "r²SCAN": {"site_without_the_guest": {"neighbours": "8 Si at a mean 2.71 Å, 2 Ta at a mean 2.87 Å and 2 Ti at a mean 3.13 Å", "Voronoi_volume_A3": 15.1}, "guest_to_neighbours_A": {"Si": [2.52, 2.61, 2.64, 2.69, 2.81, 2.92, 3.1], "Ta": [2.7, 3.03, 3.36], "Ti": [2.94, 3.28]}, "guest_Voronoi_volume_A3": 16.2, "largest_move_of_the_host_A": 0.39, "guest_Bader_charge_e": 1.36, "segregation_energy_eV": -1.7}}, {"form": "in place of Ti, 1.3 Å from the plane", "such_places_per_nm2": 0.73, "r²SCAN": {"site_without_the_guest": {"neighbours": "8 Si at a mean 2.69 Å, 3 Ta at a mean 3.00 Å and 2 Ti at a mean 3.21 Å", "Voronoi_volume_A3": 14.9}, "guest_to_neighbours_A": {"Si": [2.58, 2.59, 2.63, 2.64, 2.78, 2.79, 2.92], "Ta": [2.78, 2.82, 3.31], "Ti": [2.95, 3.56]}, "guest_Voronoi_volume_A3": 15.7, "largest_move_of_the_host_A": 0.19, "guest_Bader_charge_e": 1.38, "segregation_energy_eV": -1.29}}, {"form": "in place of Ti, 1.3 Å from the plane", "such_places_per_nm2": 0.73, "r²SCAN": {"site_without_the_guest": {"neighbours": "8 Si at a mean 2.69 Å, 3 Ta at a mean 2.99 Å and 2 Ti at a mean 3.20 Å", "Voronoi_volume_A3": 15.0}, "guest_to_neighbours_A": {"Si": [2.58, 2.6, 2.61, 2.7, 2.75, 2.76, 2.93], "Ta": [2.79, 2.84, 3.26], "Ti": [2.99, 3.47]}, "guest_Voronoi_volume_A3": 15.7, "largest_move_of_the_host_A": 0.19, "guest_Bader_charge_e": 1.41, "segregation_energy_eV": -1.24}}, {"form": "in place of Ti, 3.4 Å from the plane (the tightest site)", "such_places_per_nm2": 0.73, "r²SCAN": {"site_without_the_guest": {"neighbours": "10 Si at a mean 2.67 Å and 4 Ti at a mean 3.17 Å", "Voronoi_volume_A3": 13.9}, "guest_to_neighbours_A": {"Si": [2.47, 2.55, 2.61, 2.71, 2.75, 2.79, 2.8, 2.94, 2.98, 3.07], "Ti": [3.03, 3.06, 3.18, 3.27]}, "guest_Voronoi_volume_A3": 15.0, "largest_move_of_the_host_A": 0.27, "guest_Bader_charge_e": 1.81, "segregation_energy_eV": -0.31}}], "lowest_form": {"segregation_energy_eV": {"r²SCAN": -1.93, "PBEsol": -1.88, "RPBE": -1.85}, "agreement": "The methods agree on the sign. In r²SCAN, PBEsol and RPBE the interface binds the guest. They span 0.08 eV, or 4% of the largest."}, "cohesion": {"method": "The cell is parted between its two materials by 13 Å of vacuum, with a dipole correction, and relaxed. The change in the work of separation is the guest's energy on the faces less that in its lowest form at the interface (Rice and Wang's measure), so a positive one strengthens it and a negative one embrittles it. This is ideal brittle parting, with no plasticity, and it matters only as far as the guest gathers there. r²SCAN relaxed 5 of the potential's forms on the faces. The two materials stay joined at the cell's second interface.", "lab_check": "This sort missed its lab check, of the sign of a guest's effect on adhesion. With the guest in the lowest form that counted on either face, r²SCAN (in some cases r²SCAN+rVV10) had the right sign in 12 of 13 cases where it lowers a measured adhesion, and in 6 of 11 where it raises one (3 of 11 before we found values on oxides' faces unsound, and stopped counting them). With the guest kept on the wire's face those were 9 of 13 and 9 of 11. Most of the measurements are loose, and a bare face can be far more reactive than a real one.", "doubts": ["Some of these results are doubtful; see the notes after them."], "with_the_guest_on_the_face_of_the_wire": {"form": "in place of Ti, 0.2 Å beneath the outermost plane of the face of TiSi2", "r²SCAN": {"site_without_the_guest": {"neighbours": "8 Si at a mean 2.66 Å and 2 Ti at a mean 3.25 Å"}, "guest_to_neighbours_A": {"Si": [2.51, 2.51, 2.96, 2.98, 3.0, 3.0, 3.0, 3.01], "Ti": [3.05, 3.06]}, "largest_move_of_the_host_A": 0.47, "guest_Bader_charge_e": 0.96, "change_in_work_function_eV": 0.19, "segregation_energy_eV": -2.18}, "at_this_coverage": {"r²SCAN": {"J_m2": -0.03, "percent_of_the_clean_work": -0.7}}}, "with_the_guest_on_the_face_of_the_other_material": {"form": "2.1 Å beyond the outermost plane of the face of TaN, with one Ti site left empty on the other face", "r²SCAN": {"site_without_the_guest": {"neighbours": "8 Si at a mean 2.70 Å and 2 Ti at a mean 3.16 Å"}, "guest_to_neighbours_A": {"Ta": [2.7, 2.7, 2.7]}, "largest_move_of_the_host_A": 0.4, "change_in_work_function_eV": -0.34, "segregation_energy_eV": -2.22}, "change_in_work_of_separation_eV_per_guest": {"r²SCAN": -0.3, "PBEsol": 0.09, "RPBE": -0.14}, "at_this_coverage": {"r²SCAN": {"J_m2": -0.03, "percent_of_the_clean_work": -0.8}}, "agreement": "The methods disagree on the sign. In r²SCAN and RPBE it lowers the work of separation of the interface. In PBEsol it raises the work of separation of the interface. They span 0.39 eV, or 130% of the largest."}, "notes_on_the_results": {"doubts": ["In r²SCAN, on the faces, the cell without the guest is magnetic, which may be an artefact.", "The clean TiSi2 parts more easily within itself, so this isn't where the joint would break, and its own atoms may also gain by staying on the other face."]}}, "structure": {"about": "The lowest form at the interface, relaxed in r²SCAN, in Å, from the guest outwards. The interface is normal to z.", "cell": [[11.873, 4.132, 0.0], [2.315, 12.397, 0.0], [0.434, 0.321, 24.169]], "atoms": "Al 0.00 0.00 0.00; Si 1.45 -0.38 -1.99; Si -1.21 0.93 -1.99; Si 0.20 -2.65 0.28; Ta 0.09 0.77 2.57; Ti -1.10 -1.81 -1.86; Si 0.15 2.83 0.37; Si 2.62 -1.10 0.36; Si -2.69 -1.18 0.36; Si 2.60 1.84 0.37; Si -2.54 2.00 0.36; Ti 1.30 2.31 -1.96; Ta -1.46 -1.68 2.56; Ta 1.36 -1.86 2.54; Ta -2.79 0.87 2.56; Ta 2.97 0.50 2.55; Si -3.43 -0.38 -1.94; Si 1.31 -3.20 -1.94; N -0.02 -0.92 4.03; Si -1.00 -0.43 -4.07; Si 3.64 0.96 -2.03; Ta -1.24 3.31 2.53; Si -1.03 3.70 -2.04; Ta 1.69 3.13 2.57; Ti -2.09 -3.87 0.10; Si 1.26 0.90 -4.14; Ti 2.60 -3.70 0.14; Ti 3.73 -1.79 -1.88; N -1.31 1.68 4.02; N 1.59 1.47 4.02; Ti -3.46 2.32 -1.98; Ti 1.33 -1.81 -4.10; Ti 4.76 0.33 0.09; Ti -4.79 0.19 0.12; Ti -1.06 2.29 -4.14; Ta -0.25 -4.21 2.52; Ti -2.08 4.51 0.09; N -2.89 -0.74 4.04; Ti 2.49 4.39 0.10; N 2.83 -1.13 4.04; Si -0.96 -4.59 -2.01; Si -3.47 -3.22 -1.94; Si -1.08 -3.18 -4.07; Ta -4.39 -1.41 2.58; Ta 4.16 -2.05 2.58; Si 0.20 -5.38 0.29; Si -3.46 0.93 -4.11; N -1.66 -3.32 4.02; Si -4.79 -2.65 0.31; N 1.23 -3.53 4.03; Ta 0.08 0.75 5.46; Si 3.74 -0.43 -4.12; Si 1.32 5.02 -2.08; Ti -3.43 -1.81 -4.08; Si 3.67 3.72 -2.08; Si -4.87 2.87 0.17; Si 4.81 3.00 -0.12; Si 1.34 3.67 -4.16; N 0.30 4.09 3.98; Ta -3.18 -4.05 2.57; Si 0.23 5.84 -0.13; Ta 2.61 -4.52 2.64; Ta -1.53 -1.65 5.47; Ta 1.34 -1.86 5.47; Ta 4.56 2.93 2.43; Ta -4.08 3.63 2.49; Ti 3.69 2.30 -4.17; N -4.17 1.91 4.00; N 4.47 1.27 3.98; Ta -2.80 0.96 5.46; Ta 2.96 0.54 5.45; Ta 0.41 5.75 2.41; Si 1.40 -4.55 -4.08; Si 3.68 -3.18 -4.09; Si 0.10 -1.14 -6.27; N -2.57 4.29 4.00; N 3.20 3.87 3.99; Ti -5.79 -1.84 -2.05; Si 0.17 1.61 -6.30; Si -3.41 3.70 -4.12; Ta 1.69 3.15 5.44; Ta -1.19 3.36 5.44; Si -1.10 5.06 -4.14; Ti -2.25 0.24 -6.25; Ti 2.52 0.23 -6.28; Si -4.35 -5.19 0.32; N -4.54 -3.08 4.04; N 4.11 -3.74 4.03; Ta -0.28 -4.26 5.46; Ta 3.30 5.56 2.58; N -0.04 -0.92 6.91; Si -3.37 -4.53 -4.14; Si -2.19 -2.47 -6.21; Ti -3.42 -5.92 -2.04; N -0.41 -5.91 3.99; Ta -4.42 -1.43 5.46; Si 2.58 -2.48 -6.25; Ta 4.22 -2.08 5.46; N 1.58 1.48 6.89; N -1.30 1.69 6.90; Si -2.29 2.98 -6.24; Ti 0.16 -3.88 -6.19; Ti -1.01 -5.95 -4.14; Si 2.45 2.96 -6.29; Ta -3.16 -4.04 5.46; Si 3.66 5.09 -4.13; Ta 2.61 -4.47 5.47; N -2.92 -0.70 6.91; Ta -5.99 -3.79 2.55; N 2.84 -1.13 6.90; Si 4.79 5.86 0.37; Si -5.75 -4.57 -1.94; Ti 0.11 4.35 -6.26; Ti 3.69 6.45 -1.95; Ta -4.07 3.57 5.45; Ta 4.58 2.93 5.43; N -3.28 -5.72 3.98; N -1.66 -3.31 6.92; Si -5.83 -3.24 -4.15; N 1.22 -3.53 6.92; Si -4.65 -1.19 -6.23; Si -4.61 1.63 -6.22; Ta 0.42 5.75 5.42; N 0.31 4.09 6.88; Si 4.87 -1.14 -6.29; Si 5.99 5.06 -2.03; N 6.08 3.65 3.99; Si 4.94 1.61 -6.30; Si 6.10 3.71 -4.13; N -4.18 1.91 6.91; N 4.46 1.27 6.90; Ta 0.08 0.75 8.35; Ta 3.30 5.53 5.45; Ta -4.84 -6.44 2.54; Si -2.24 -5.29 -6.24; Ti 0.11 0.23 -8.51; N 3.20 3.87 6.89; N -2.57 4.30 6.90; Ta 6.21 5.34 2.57; Ta -1.54 -1.64 8.37; Ta 1.34 -1.86 8.36; Ti -4.59 -3.89 -6.28; Si 0.24 -2.54 -8.33; Si -2.27 -1.14 -8.43; N -4.54 -3.09 6.91; Si 2.51 5.73 -6.24; Si -2.26 1.65 -8.39; N 4.81 6.23 4.06; Ta 2.95 0.54 8.34; N 4.11 -3.75 6.91; Ta -2.80 0.97 8.36; Si 2.50 -1.17 -8.43; Si 0.05 2.97 -8.42; Si 2.55 1.64 -8.43; Ta -6.04 -3.81 5.45; Ti 4.86 4.36 -6.22; Ta 1.69 3.15 8.33; Ta -1.19 3.37 8.35; N -6.17 -5.48 4.02; Ti -5.78 -5.94 -4.12; Ta -0.28 -4.25 8.38; Ti -2.22 -3.87 -8.32; Si -6.68 -6.68 0.29; Ti -4.61 0.21 -8.32; N -3.27 -5.70 6.90; Si -5.79 -7.35 -1.96; Ta -4.42 -1.41 8.36; Ta 4.22 -2.08 8.34; Ti 2.57 -3.89 -8.41; N 1.92 6.48 6.90; Ta -4.77 -6.43 5.45; Ti -2.25 4.37 -8.35; Ti 6.06 6.47 -4.11; Ta -3.16 -4.03 8.36; Ti 2.48 4.36 -8.43; Ta 6.19 5.31 5.46; Ta 2.60 -4.47 8.36; Ti 4.93 0.24 -8.51; Si 0.20 -5.30 -8.29; N -0.05 -0.92 9.80; N 6.07 3.66 6.91; Si -4.56 -2.52 -8.45; Ta -4.07 3.58 8.36; Ta 4.58 2.94 8.34; Si -4.69 2.98 -8.31; N 1.59 1.49 9.76; N -1.27 1.69 9.79; Si 4.81 3.01 -8.36; Si 0.18 5.76 -8.34; Ta 0.42 5.76 8.34; Si 6.11 7.88 -1.96; Si -4.56 -6.63 -6.24; N -2.92 -0.67 9.78; N 2.84 -1.12 9.78; N 4.81 6.26 6.91; N 1.21 -3.52 9.82; N -1.67 -3.32 9.83; Ta 3.31 5.54 8.35; N 0.29 4.09 9.76; Si 4.83 7.15 -6.21; Ti -0.89 -1.86 -10.44; N -6.15 -5.48 6.90; Si 1.40 -0.56 -10.64; Ti 1.20 2.08 -10.51; N 4.44 1.28 9.77; Si -1.39 1.07 -10.70; N -4.18 1.92 9.83; Si -4.58 -5.32 -8.41; N 3.22 3.88 9.75; Ta -6.04 -3.81 8.35; N -2.56 4.32 9.81; Si 4.85 5.78 -8.30; N -4.57 -3.08 9.79; N 4.11 -3.77 9.76; Si -0.91 -4.54 -10.24; Si -1.04 3.84 -10.53; Si 1.41 -3.35 -10.66; Si -3.59 -0.60 -10.67; Ta 0.15 0.73 11.26; Ti -3.65 2.17 -10.46; Ti 3.86 -1.65 -10.50; Si 3.67 1.01 -10.66; Ta -1.57 -1.65 11.26; Ta 1.35 -1.82 11.29; Si -3.16 -3.16 -10.66; Ta -4.77 -6.42 8.36; Ta -2.75 0.99 11.26; Ta 2.95 0.55 11.27; Ta 6.20 5.32 8.38; Ta 1.70 3.19 11.15; N -3.28 -5.70 9.79; Ta -1.15 3.32 11.29; Si 1.34 4.91 -10.72; Si 3.64 3.80 -10.69; N 1.91 6.49 9.81; N 6.08 3.66 9.82; Ta 4.20 -2.13 11.17; Ta -0.28 -4.25 11.39; Ta -4.39 -1.39 11.25; Ti -5.94 -1.79 -10.47; Si 3.69 -4.46 -10.72; Ti -6.96 -8.00 -6.23; Ta 2.59 -4.46 11.23; Ta -3.23 -4.05 11.27; Ti -3.23 -5.90 -10.47; Ta 4.55 2.91 11.27; Ta -4.03 3.62 11.26; N 4.81 6.27 9.81; Ta 0.39 5.72 11.25; Ta 5.74 0.35 11.25; Si -6.87 -6.64 -8.41; N -6.16 -5.47 9.78; Ti 3.68 6.42 -10.47; Si 5.94 4.98 -10.25; Si -5.44 -4.66 -10.67; Ta 3.31 5.55 11.23; Ta -4.80 -6.35 11.30; Ta 6.19 5.33 11.38; Si -5.79 -7.56 -10.54"}, "notes_on_the_results": {"doubts": ["In r²SCAN, at the interface, the cell without the guest is magnetic, which may be an artefact."]}, "run_times": ["relaxations with the learned potential PET-MAD, which propose the guest's sites, 3 runs (96 to 259 atoms): 46 to 1,154 s each on 16 vCPUs (AMD EPYC, Intel Xeon).", "r²SCAN relaxation, 2 runs (96 atoms): 71 to 86 s each on 8 vCPUs (AMD EPYC).", "r²SCAN single point, with a search for lower electronic states, in the DFT code, 2 runs (96 atoms): 318 to 409 s each on 8 vCPUs (AMD EPYC).", "PBEsol stresses of the perfect crystal, for its lattice, in the DFT code (6 atoms): 76 s on 16 vCPUs (AMD EPYC).", "PBEsol single point, with a search for lower electronic states, in the DFT code, 2 runs (96 atoms): 182 to 203 s each on 8 vCPUs (AMD EPYC).", "RPBE stresses of the perfect crystal, for its lattice, in the DFT code (6 atoms): 59 s on 16 vCPUs (AMD EPYC).", "RPBE single point, with a search for lower electronic states, in the DFT code, 2 runs (96 atoms): 148 to 193 s each on 8 vCPUs (AMD EPYC).", "r²SCAN relaxation, 2 runs (259 atoms): 25 to 37 s each on one H200.", "r²SCAN relaxation, 8 runs (259 atoms): 813 to 1,884 s each on 16 vCPUs (AMD EPYC, AMD EPYC 9755, Intel Xeon).", "r²SCAN single point, with a search for lower electronic states, in the DFT code, 2 runs (259 atoms): 188 to 469 s each on one H200.", "r²SCAN relaxation, 14 runs (259 atoms): 24 to 63 s each on one H100.", "r²SCAN single point, with a search for lower electronic states, in the DFT code, 9 runs (259 atoms): 153 to 505 s each on one H100.", "PBEsol single point, with a search for lower electronic states, in the DFT code, 3 runs (259 atoms): 65 to 114 s each on one H100.", "PBEsol single point, with a search for lower electronic states, in the DFT code, 2 runs (259 atoms): 68 to 94 s each on one H200.", "RPBE single point, with a search for lower electronic states, in the DFT code, 3 runs (259 atoms): 88 to 143 s each on one H100.", "RPBE single point, with a search for lower electronic states, in the DFT code, 2 runs (259 atoms): 87 to 153 s each on one H200."]}